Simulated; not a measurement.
{"material": "amorphous Ni₅₅Zr₂₆N₁₀W₉", "nominal_atomic_percent": {"N": 10.0, "Ni": 55.0, "W": 9.0, "Zr": 26.0}, "how_its_cells_were_made": "The learned potential PET-MAD-S 1.6 cooled 6 melts of about 100 atoms (starting temperature 3500 to 4200 K) at 77 to 92 K/ps, with its pressure corrected to DFT's, to 45% of their starting temperature, and then to 300 K in a few ps. VASP, in r²SCAN at one k-point, without spin, then relaxed each glass's atoms and volume at 0 K. Springs keep nitrogen atoms from pairing while a cell is hot, so a real melt might lose that nitrogen as gas. So fast a quench leaves more disorder than a real glass has, and the composition may really crystallise or unmix.", "cell": "Number 4 of 6. One cell's values scatter about the glass's.", "atoms_in_the_cell": {"N": 10, "Ni": 55, "W": 9, "Zr": 26}, "structure": {"method": "A learned potential's quench, relaxed in r²SCAN by VASP.", "cubic_cell_side_angstrom": 11.087, "positions_angstrom": {"N": [[3.2, 4.97, 1.01], [0.97, 7.4, 2.29], [9.42, 7.59, 10.21], [1.51, 1.55, 6.49], [0.77, 3.82, 8.5], [0.38, 5.49, 0.17], [8.57, 1.63, 7.49], [9.6, 9.67, 7.77], [4.82, 9.3, 3.67], [2.45, 2.65, 10.79]], "Ni": [[8.08, 2.54, 3.81], [7.82, 0.35, 0.28], [0.82, 0.19, 0.43], [6.54, 9.32, 6.98], [2.96, 5.49, 2.88], [6.02, 5.46, 5.13], [4.74, 4.67, 7.16], [8.2, 8.87, 2.26], [2.49, 5.03, 5.46], [4.66, 3.47, 1.67], [1.97, 7.8, 9.21], [8.32, 2.68, 10.73], [4.38, 4.09, 4.09], [7.64, 6.32, 1.96], [10.1, 0.9, 10.25], [3.78, 6.42, 8.67], [8.2, 0.13, 3.13], [6.4, 10.3, 4.66], [9.93, 4.41, 0.01], [0.84, 9.11, 1.33], [3.66, 0.2, 8.94], [4.34, 2.28, 8.29], [4.35, 8.91, 5.61], [4.0, 9.16, 1.42], [6.31, 8.0, 9.18], [1.71, 9.98, 8.44], [8.17, 9.09, 10.73], [6.29, 3.19, 5.68], [6.02, 5.6, 9.15], [9.81, 1.12, 4.64], [7.74, 7.21, 5.82], [9.07, 3.01, 6.15], [10.75, 10.59, 3.09], [9.03, 7.23, 3.72], [6.25, 8.19, 0.74], [9.54, 5.36, 7.08], [1.76, 3.6, 3.81], [0.11, 8.58, 7.39], [7.24, 5.12, 7.09], [6.57, 4.3, 0.09], [10.4, 7.09, 5.74], [3.27, 2.07, 3.03], [2.22, 10.81, 2.3], [4.03, 6.56, 4.79], [1.0, 9.56, 5.32], [5.92, 1.7, 10.45], [6.47, 4.42, 2.96], [4.11, 9.02, 8.03], [2.51, 4.43, 7.95], [9.74, 10.27, 1.03], [8.33, 4.79, 9.19], [4.21, 7.87, 10.45], [10.43, 3.34, 3.75], [8.61, 4.09, 1.89], [11.02, 8.37, 3.61]], "W": [[5.62, 1.76, 3.8], [5.53, 7.05, 6.99], [6.85, 2.29, 1.59], [7.73, 6.52, 10.67], [7.62, 0.99, 5.76], [5.22, 0.31, 6.67], [2.63, 9.74, 10.66], [3.88, 10.99, 4.13], [2.7, 10.89, 6.53]], "Zr": [[0.5, 5.85, 3.89], [3.64, 1.18, 0.63], [1.66, 1.81, 9.05], [10.72, 0.37, 7.05], [8.13, 10.96, 8.62], [2.67, 8.29, 3.42], [6.26, 7.71, 3.79], [8.65, 7.71, 8.12], [2.07, 6.74, 0.54], [4.0, 4.09, 10.12], [1.15, 1.15, 4.24], [9.83, 1.71, 1.78], [2.31, 7.39, 6.65], [3.49, 2.62, 5.95], [6.1, 10.46, 2.08], [10.15, 7.09, 1.16], [9.09, 9.46, 5.31], [5.56, 10.21, 10.03], [9.87, 2.91, 8.76], [8.49, 4.99, 4.54], [5.06, 6.09, 1.29], [6.71, 2.92, 8.26], [0.18, 5.81, 9.08], [0.52, 3.56, 6.33], [1.4, 3.72, 1.11], [10.71, 9.37, 9.87]]}}, "density": {"method": "The volume that VASP's r²SCAN gave after the learned potential's quench.", "known_error": "Against 31 measured amorphous metals it was 3% high on average, and its root-mean-square error in a change was 9%.", "g_per_cm3": 9.01}, "resistivity": {"method": "Calculated by the Kubo–Greenwood formula, in r²SCAN without spin, by our plane-wave PAW DFT code, at 500 eV on a shifted 3×3×3 mesh. The formula's delta function is broadened to a half-width of 0.1 eV at 1/e of its height. The conductivity is averaged over the axes. The structure is VASP's relaxed one, with no thermal motion, so the temperature enters only by the Fermi function. Spin–orbit coupling, localisation beyond the cell, and a real sample's impurities, voids and surfaces are left out.", "known_error": "It narrowly missed our bar on 93 measured amorphous metals with under 40% of Mn, Fe and Co. It was about 10% low on average, and the root-mean-square error of the logarithm was 26% (32% among films), against 53% for one constant. By a split made afterwards, the 71 that are based on transition metals give 21% against 28%, with 83% of clearly different pairs in the right order, where our bar is 85%. All ten that measure over 300 µΩ cm came out at 0.4 to 0.7 of that. Only one of the 93 held nitrogen, and none was a boride or phosphide of an early transition metal.", "cautions": ["Some of these results are doubtful; see the notes after them."], "at_300_k_microohm_cm": 221.0, "at_other_broadenings_microohm_cm": {"0.05 eV": 233.0, "0.2 eV": 210.0, "0.4 eV": 192.0}, "notes_on_the_results": {"cautions": ["In this cell, the program found no broadening at which the conductivity is level at 300 K.", "The ten checked alloys that were calculated at over 200 µΩ cm came out at 0.5 to 1.4 of their measured values, and mostly too low."]}}, "density_of_states": {"method": "Our sums over the same levels, in r²SCAN without spin, by our plane-wave PAW DFT code, each broadened by exp(−x²/s²) with s = 0.15 eV, and counting both spins.", "known_error": "It wasn't checked against measurements. A measured Sommerfeld coefficient is larger than the bare one, by the electrons' coupling to vibrations and spins.", "at_the_fermi_level_per_ev_and_atom": 0.63}, "run_times": ["r²SCAN ground state and Kubo–Greenwood sums in our DFT code (100 atoms): 272 s on 16 vCPUs (AMD EPYC)."]}